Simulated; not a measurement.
{"formula": "V2MoRh", "space_group": "Cmcm", "property": "electric field gradients and quadrupole couplings", "method": {"name": "r²SCAN", "program": "dft", "known_error": "In our tests on 74 crystals, none a known magnet or with a U, 83 quadrupole couplings lay typically 10% from the measured ones, but small ones can be far off, and in four salts with nearly degenerate d orbitals Fe's Mössbauer splittings were mostly 1.6 to 3 times too large."}, "notes": ["The gradients are for atoms at rest. Vzz is the tensor's principal value of largest size. A coupling is the size of eQVzz/h, for the isotope's tabulated quadrupole moment Q (Stone, IAEA, INDC(NDS)-0833, 2021).", "The gradients are those of the magnetic state, whose order, uneven filling of the orbitals or slight distortion can give a site a gradient or an asymmetry that the structure's symmetry forbids. Where it makes a site's atoms differ, the largest is given. An NQR line leaves out the hyperfine field of that order, which would split it.", "The remaining notes are on the crystal's structure and ground state.", "r²SCAN can give a metal moments that are too large, or that the real one lacks, and can choose the wrong order."], "caution": "Some of these results are doubtful; see the notes after them.", "values": {"sites": {"V": {"Vzz_1e21_V_per_m2": 0.27, "asymmetry": 0.42, "Vzz_axis": "at 56° to its shortest bond (to Mo)", "isotope": "51V", "quadrupole_coupling_size_MHz": 0.339, "highest_NQR_line_MHz": 0.071}, "Mo": {"Vzz_1e21_V_per_m2": 3.37, "asymmetry": 0.33, "isotope": "95Mo", "quadrupole_coupling_size_MHz": 1.79, "highest_NQR_line_MHz": 0.526}, "Rh": {"Vzz_1e21_V_per_m2": 1.08, "asymmetry": 0.23}}}, "structure": {"cell": {"a": 6.105, "b": 8.588, "c": 4.241}, "sites": [["V", "8g", 0.2418, 0.1236, 0.25], ["Mo", "4c", 0, 0.8698, 0.25], ["Rh", "4c", 0, 0.3843, 0.25]], "relaxed_in": "r²SCAN", "starting_structure": "a calculated one from the Open Quantum Materials Database"}, "ground_state": {"method": "r²SCAN", "program": "dft", "energy_above_hull_meV_per_atom": 30, "magnetic_order": "ferrimagnetic"}, "notes_on_the_results": {"notes": ["By Löwdin's projections, V's d orbitals hold 3.84 electrons, and dxy + dx²−y² − (dxz + dyz)/2 − dz² is +0.05, with z along the axis of Vzz. These counts move charge from anions to cations, so they compare only between sites with like neighbours, and to about 0.03 electron. A positive imbalance makes Vzz more positive, but uneven p orbitals, which aren't counted, often outweigh it.", "At Mo and Rh, a coarser mesh of k-points may change the gradient by up to a quarter, or by 0.04 × 10²¹ V/m² where it is small."]}, "run_times": {"this_property": ["r²SCAN single point with electric field gradients, 2 runs (8 atoms, spin-polarised): 47 s (1,728 k-points) and 1.8 min (3,840 k-points) on 16 vCPUs (AMD EPYC).", "r²SCAN single point (8 atoms, 768 k-points, spin-polarised): 34 s on 16 vCPUs (AMD EPYC).", "Together these used 50 vCPU-minutes."]}}